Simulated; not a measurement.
{"formula": "CsSbSe2", "space_group": "P2_1/c", "property": "electric field gradients and quadrupole couplings", "method": {"name": "r²SCAN+rVV10", "program": "dft", "known_error": "In our tests on 74 crystals, 83 quadrupole couplings of various elements lay typically 10% from the measured ones, and within 25% four times in five, though small ones can be far off."}, "notes": ["The gradients are for atoms at rest. Vzz is the tensor's principal value of largest size. A coupling is the size of eQVzz/h, for the isotope's tabulated quadrupole moment Q (Stone, IAEA, INDC(NDS)-0833, 2021). A site's number counts its element's sites in the structure's order.", "Spin–orbit coupling is left out, which can move the gradients at and beside Sb. In our tests it moved some heavy elements' by next to nothing, and Bi's in Bi₂Se₃ by over half.", "The remaining notes are on the crystal's structure and ground state.", "A measured crystal that otherwise matches it is reported with a distortion to a lower symmetry, which the calculated one lacks.", "The gap in r²SCAN+rVV10 is typically 20 to 30% too narrow, by our tests."], "caution": "Some of these results are doubtful; see the notes after them.", "structure": {"cell": {"a": 7.571, "b": 10.191, "c": 7.477, "beta": 102.74}, "sites": [["Cs", "4e", 0.1655, 0.0614, 0.2881], ["Sb", "4e", 0.4096, 0.6692, 0.369], ["Se", "4e", 0.1724, 0.7476, 0.5453], ["Se", "4e", 0.3233, 0.07, 0.7964]], "relaxed_in": "r²SCAN+rVV10", "starting_structure": "a calculated one from the Materials Project"}, "values": {"sites": {"Cs": {"Vzz_1e21_V_per_m2": 4.35, "asymmetry": 0.12, "isotope": "133Cs", "quadrupole_coupling_size_MHz": 0.361, "highest_NQR_line_MHz": 0.077}, "Sb": {"Vzz_1e21_V_per_m2": -22.8, "asymmetry": 0.73, "Vzz_axis": "at 47° to its shortest bond (to Se)", "isotope": "121Sb", "quadrupole_coupling_size_MHz": 299, "highest_NQR_line_MHz": 82.7}, "Se1": {"Vzz_1e21_V_per_m2": -29.9, "asymmetry": 0.81}, "Se2": {"Vzz_1e21_V_per_m2": 28.6, "asymmetry": 0.44}}}, "ground_state": {"method": "r²SCAN+rVV10", "program": "dft", "energy_above_hull_meV_per_atom": 0, "magnetic_order": "none"}, "notes_on_the_results": {"notes": ["By Löwdin's projections, Sb's p orbital along the axis of Vzz holds 0.99 electrons, and the two across it 0.79 each on average. These counts move charge from anions to cations, so they compare only between sites with like neighbours, and to about 0.03 electron. In our tests an imbalance of under 0.2 electron followed the gradient poorly.", "Where the asymmetry is near 1, Vzz's sign and axis say little."]}, "run_times": {"this_property": ["r²SCAN+rVV10 single point with electric field gradients (16 atoms, 72 k-points): 14 s on 16 vCPUs (AMD EPYC).", "r²SCAN+rVV10 single point (16 atoms, 72 k-points): 28 s on 16 vCPUs (AMD EPYC).", "Together these used 11 vCPU-minutes."]}}